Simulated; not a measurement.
{"formula": "W3Mo", "space_group": "Immm", "property": "vacancy", "of": {"defect": "Mo vacancy", "charge": 0}, "method": {"name": "r²SCAN supercell, relaxed in a fixed cell", "program": "dft", "known_error": "In 25 pure metals the vacancy's energy was 0.3 eV from the measured one on average and up to 1.1 eV off; no alloy or metallic compound was checked, and of magnetic compounds only two oxides, whose O vacancies were 0.3 and 0.9 eV too high."}, "notes": ["It is in a supercell of 48 atoms that repeats every 9.5 Å.", "In the compound the chemical potential of Mo is at most its element's, and wherever it is lower, the vacancy costs less by as much.", "The values leave out spin–orbit coupling."], "structure": {"cell": {"a": 3.164, "b": 4.476, "c": 8.95}, "sites": [["W", "2a", 0, 0, 0], ["W", "4j", 0.5, 0, 0.2501], ["Mo", "2c", 0.5, 0.5, 0]], "relaxed_in": "r²SCAN", "starting_structure": "a calculated one from the Alexandria database"}, "values": {"formation_energy_with_its_atom_put_in_its_element_eV": 3.58, "the_same_with_no_atom_moved_eV": 3.68, "element_as": "bcc Mo (space group Im-3m)", "change_of_net_moment_muB": 0.0}, "ground_state": {"method": "r²SCAN", "program": "dft", "energy_above_hull_meV_per_atom": 2, "magnetic_order": "none"}, "notes_on_the_results": {"notes": ["Relaxing moves the nearest atoms: 12 W by 0.03 Å inwards; 2 Mo by 0.02 Å inwards.", "A learned potential (PET-OMat) gave DFT its first guess, and found no other low minimum by pushing the atoms around this vacancy."]}, "run_times": {"this_property": ["The learned potential PET-OMat, relaxations of a supercell with a vacancy (47 atoms, 1 defect position): 51 s on 16 vCPUs (AMD EPYC).", "r²SCAN relaxation in a fixed cell, 2 runs (3×3×3 k-mesh, 4 steps): 44 s (47 atoms) and 92 s (48 atoms) on 16 vCPUs (Intel Xeon).", "r²SCAN single point, 4 runs (47 atoms): from 28 s (3×3×3 k-mesh) to 3.3 min (180 k-points) on 16 vCPUs (Intel Xeon), summing to 5.5 min.", "r²SCAN single point, 2 runs (4 atoms): 14 s (324 k-points) and 66 s (2,160 k-points) on 4 vCPUs (Intel Xeon).", "Together these used 2.4 vCPU-hours.", "Its runs, timed or not, include those on the perfect crystal, but not any shared ones behind its element's energy."]}}